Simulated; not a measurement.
{"formula": "CsRb2VSe4", "space_group": "I-42m", "property": "electric field gradients and quadrupole couplings", "method": {"name": "r²SCAN+rVV10", "program": "dft", "known_error": "In our tests on 74 crystals, 83 quadrupole couplings of various elements lay typically 10% from the measured ones, and within 25% four times in five, though small ones can be far off."}, "notes": ["The gradients are for atoms at rest. Vzz is the tensor's principal value of largest size. A coupling is the size of eQVzz/h, for the isotope's tabulated quadrupole moment Q (Stone, IAEA, INDC(NDS)-0833, 2021).", "The remaining notes are on the crystal's structure and ground state.", "The gap in r²SCAN+rVV10 is typically 20 to 30% too narrow, by our tests."], "values": {"sites": {"Cs": {"Vzz_1e21_V_per_m2": -13.0, "asymmetry": 0.0, "isotope": "133Cs", "quadrupole_coupling_size_MHz": 1.08, "highest_NQR_line_MHz": 0.23}, "Rb": {"Vzz_1e21_V_per_m2": -7.39, "asymmetry": 0.18, "isotope": "87Rb", "quadrupole_coupling_size_MHz": 23.8, "highest_NQR_line_MHz": 12.0}, "V": {"Vzz_1e21_V_per_m2": -0.131, "asymmetry": 0.0, "Vzz_axis": "along c", "isotope": "51V", "quadrupole_coupling_size_MHz": 0.164, "highest_NQR_line_MHz": 0.035}, "Se": {"Vzz_1e21_V_per_m2": 4.95, "asymmetry": 0.09}}}, "structure": {"cell": {"a": 8.146, "c": 8.502}, "sites": [["Cs", "2a", 0, 0, 0], ["Rb", "4c", 0, 0.5, 0], ["V", "2b", 0, 0, 0.5], ["Se", "8i", 0.1621, 0.1621, 0.3446]], "relaxed_in": "r²SCAN+rVV10", "starting_structure": "a calculated one from the Open Quantum Materials Database"}, "ground_state": {"method": "r²SCAN+rVV10", "program": "dft", "energy_above_hull_meV_per_atom": 72, "magnetic_order": "none"}, "notes_on_the_results": {"notes": ["By Löwdin's projections, V's d orbitals hold 3.70 electrons, and dxy + dx²−y² − (dxz + dyz)/2 − dz² is 0.00, with z along the axis of Vzz. These counts move charge from anions to cations, so they compare only between sites with like neighbours, and to about 0.03 electron. A positive imbalance makes Vzz more positive, but uneven p orbitals, which aren't counted, often outweigh it."]}, "run_times": {"this_property": ["r²SCAN+rVV10 single point with electric field gradients (8 atoms, 192 k-points): 16 s on 4 vCPUs (AMD EPYC).", "r²SCAN+rVV10 single point (8 atoms, 192 k-points): 15 s on 4 vCPUs (AMD EPYC).", "Together these used 2.1 vCPU-minutes."]}}